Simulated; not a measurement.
{"formula": "ZrMoP", "space_group": "P-62m", "property": "electron–phonon coupling and superconductivity", "method": {"name": "Harmonic phonons and their coupling to the electrons by linear response in r²SCAN, without spin–orbit coupling, and then the isotropic Eliashberg equations, with an assumed μ* of 0.13, the conventional value (arXiv:cond-mat/9604124), which we take at the phonons' root mean square energy", "program": "dft", "known_error": "In our tests on 39 superconductors it gave 0.3 to 5.5 times the measured transition temperature, and typically 1.3 times, on 20 its λ was typically 1.5 times the value inferred from experiment, and a few metals that hardly superconduct, or don't, got transitions of up to 12 K."}, "notes": ["The mesh of phonons stands for a supercell 14 Å wide. The electrons' smearing of 0.4 eV, with which the phonons were calculated, can hide a weak charge-density wave. For the sums over the Fermi surface, the phonons and their coupling were interpolated onto a much denser mesh.", "A transition temperature of zero means that none was found down to 0.1 K."], "structure": {"cell": {"a": 6.938, "c": 3.445}, "sites": [["Zr", "3f", 0.4034, 0, 0], ["Mo", "3g", 0.7485, 0, 0.5], ["P", "1a", 0, 0, 0], ["P", "2d", "1/3", "2/3", 0.5]], "relaxed_in": "r²SCAN", "starting_structure": "a calculated one from the Materials Project"}, "values": {"electron_phonon_coupling_lambda": 0.28, "lambda_by_the_element_that_moves": {"Zr": 0.12, "Mo": 0.11, "P": 0.06}, "three_lowest_branches_share_of_lambda_percent": 14, "most_strongly_coupled_share_of_the_zone_that_gives_half_of_lambda_percent": 25, "superconducting_temperature_K": 0.0, "superconducting_temperature_at_other_mu_star_K": {"0.10": 0, "0.16": 0}, "superconducting_temperature_anisotropic_K": 0.0, "sommerfeld_coefficient_with_phonon_enhancement_mJ_per_K2_per_mol_of_formula_units": 3.5, "states_of_both_spins_at_fermi_level_per_eV_per_atom": 0.38, "plasma_energy_eV": 2.4, "root_mean_square_fermi_speed_1e6_m_per_s": 0.31, "coupling_weighted_logarithmic_mean_phonon_energy_meV": 24, "coupling_weighted_root_mean_square_phonon_energy_meV": 27, "lambda_times_mean_square_phonon_energy_meV2": 210, "phonon_energy_below_which_half_of_lambda_lies_meV": 24, "highest_phonon_energy_meV": 54}, "ground_state": {"method": "r²SCAN", "program": "dft", "energy_above_hull_meV_per_atom": 0, "magnetic_order": "none"}, "notes_on_the_results": {"notes": ["With an eighth of the points on the mesh for the Fermi surface, λ comes out 12% higher. That is usually mostly the coarser mesh's own error, and no error bar. The full mesh's density of states is within 3% of the converged one. The phonons' own mesh wasn't refined."]}, "run_times": {"this_property": ["r²SCAN single point, 2 runs (9 atoms): 10 s (112 k-points) and 16 s (686 k-points) on 4 vCPUs (AMD EPYC).", "r²SCAN relaxation (9 atoms, 297 k-points, 4 steps): 17 s on 4 vCPUs (AMD EPYC).", "r²SCAN DFPT electron–phonon coupling with its ground state, Boltzmann resistivity and Eliashberg equations (9 atoms, 128 k-points, 16-point q-mesh, 3,456-point fine k- and q-mesh): 50 min on 16 vCPUs (AMD EPYC).", "Together these used 13 vCPU-hours."]}}